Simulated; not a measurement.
{"formula": "CdTe", "space_group": "F-43m", "property": "a U for most anions' p and metals' d shells, and the gap", "method": {"name": "ACBN0, starting from the crystal as relaxed in r²SCAN+rVV10", "program": "Octopus 16.4; Quantum ESPRESSO 7.5", "run_in": "PBEsol+U by ACBN0", "as_run": ["Octopus calculated a U, less its J, for each shell below, from its own orbitals and occupations by ACBN0, self-consistently in PBEsol, without spin or spin–orbit coupling and with no atom moved."], "by_quantity": ["band gap: PBEsol with ACBN0's U's"], "in_general": "ACBN0 gives most anions' p shells and most metals' filled or filling d shells a U, from their Hartree–Fock energy, self-consistently in PBEsol without spin–orbit coupling. Its orbitals aren't orthogonalised, which can change gaps by 1 eV. A magnet starts from its ground state's order, and its orbitals' states aren't searched. On 67 crystals, four magnetic, our tests missed measured gaps by 0.5 eV on average, and by up to 2.4. Octopus calculates the U's and the bands, and Quantum ESPRESSO checks the gap with the same U's. Our own scripts read the gaps from them."}, "notes": ["Octopus calculated a U, less its J, for each shell below, from its own orbitals and occupations by ACBN0, self-consistently in PBEsol, without spin or spin–orbit coupling and with no atom moved.", "Hubbard U: Cd 4d 14.78 and Te 5p 3.86 eV. No other shell gets one. A state counts towards a U by its share on that shell, so the U is smaller, often by half, where the shell's band mixes with another.", "The band edges were sought on the k-mesh, and at the ground state's own edges and nearest valleys."], "values": {"band_gap_by_ACBN0_in_eV": 1.7, "mean_U_of_the_most_electronegative_anion's_p_shell_by_ACBN0_in_eV": 3.9}, "structure": {"cell": {"a": 6.52}, "sites": [["Cd", "4a", 0, 0, 0], ["Te", "4c", 0.25, 0.25, 0.25]], "relaxed_in": "r²SCAN+rVV10", "starting_structure": "a measured one from the Crystallography Open Database"}, "notes_on_the_results": {"notes": ["Band gap: those U's give 1.70 eV (Quantum ESPRESSO, which checks it, gives 1.71 eV). It is direct. In plain PBEsol, on the same structure, the gap is 0.60 eV."]}, "run_times": {"this_calculation": ["Octopus, PBEsol ACBN0 self-consistent DFT+U ground state with a second run without U (2 atoms, 4×4×4 k-mesh, 28×28×28 real-space grid): 1.8 min on 16 vCPUs (AMD EPYC)."]}}